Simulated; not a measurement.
{"formula": "Rb3La3PuSe8", "space_group": "R-3m", "property": "magnetic ordering temperature, exchange couplings and magnons", "method": {"name": "r²SCAN+rVV10 fit to collinear orders' energies, with a classical Monte Carlo", "program": "The DFT code and UppASD 6.0.2", "known_error": "Our tests had too few crystals with such spins to give its error."}, "notes": ["These values belong to the calculated collinear order, which may well not be the real one, and another order would have others.", "The couplings are from the energies of collinear orders, with the relaxed crystal held. 6 runs were made, in cells of up to 30 atoms. The k-meshes have 18 to 25 points.", "The Curie–Weiss temperature is much rougher than an ordering temperature, and can have the wrong sign where couplings compete.", "With the same couplings, quantum spins S would have mean-field and Curie–Weiss temperatures (S + 1)/S times as large as these classical ones.", "The remaining notes are on the crystal's structure and ground state.", "A partly filled 5f shell has several states in r²SCAN, and a calculation can end in one that is up to 0.1 eV per atom above the lowest, with another gap and another ranking of the magnetic orders.", "r²SCAN puts the filled 5f levels of plutonium too high and the empty ones too low, so the real gap may be much wider than r²SCAN's.", "r²SCAN+rVV10 can choose the wrong magnetic order, or give one to a crystal that really has none."], "caution": "Some of these results are doubtful; see the notes after them.", "values": {"neel_temperature_K": null}, "structure": {"cell": {"a": 8.748, "c": 23.889}, "sites": [["Rb", "9d", 0.5, 0, 0.5], ["La", "9e", 0.5, 0, 0], ["Pu", "3a", 0, 0, 0], ["Se", "6c", 0, 0, 0.265], ["Se", "18h", 0.158, 0.842, 0.0648]], "relaxed_in": "r²SCAN+rVV10", "starting_structure": "a calculated one from the Alexandria database"}, "ground_state": {"method": "r²SCAN+rVV10", "program": "dft", "energy_above_hull_meV_per_atom": 43, "magnetic_order": "antiferromagnetic", "kind_of_order_is_decided_in_this_method": false}, "notes_on_the_results": {"notes": ["The fit is too poor for any of the figures below to be given as a value. Such a misfit comes from couplings of more than two spins, from orbitals that are filled differently in different orders, or from longer couplings than could be fitted.", "They are fitted to E = −Σ J e·e over pairs of unit vectors, so a positive J favours parallel spins. There are 2 couplings, out to 9.4 Å, which take in those of longer bonds. Of the couplings, 1 is too small to tell from none, and taken as none. The fit misses the energies by 0.23 meV per spin, where those energies span 0.90 meV per spin. The spins are Pu 4.0 μB, by the orders' net moments. Spin–orbit coupling is left out, and the functional describes the f moments of Pu badly, so what follows may be far from the truth.", "The chief couplings in meV, each with the first atom's number of such neighbours and how their spins lie: Pu–Pu −0.13 (6 at 9.43 Å, 33% opposed).", "All of one atom's couplings add up to: Pu −0.26 meV. In such a sum each counts as positive where it favours this order. In the model, parallel spins lie 0.25 meV per spin above this order, with the structure held.", "Cooled in UppASD, the model ends in another collinear order, 0.51 meV per spin below this order. In that state the Pu–Pu pairs at 9.43 Å that are parallel in this order have a mean cosine of −1.00.", "In a classical Monte Carlo (UppASD) the cooled state orders at 2.1 K, against 3.0 K in mean field. That state isn't the collinear order that was calculated. The order's stiffness depends on distant couplings, which stand in for all longer ones, so the Monte Carlo's figure is rough. The Curie–Weiss temperature is −3.0 K for these classical spins.", "The remaining notes are on the crystal's structure and ground state.", "The ground state's moments on plutonium are the spins alone, without the orbital moments that spin–orbit coupling brings. The real moments on plutonium, and their order, may be quite different, or they may vanish.", "The magnetic order is undecided, since the lowest states are too close to rank with confidence.", "The gap depends on the order: in r²SCAN+rVV10 and on the same k-points, another state, with a net moment of 4.0 μB per formula unit, has a gap that is 0.11 eV narrower."]}, "run_times": {"this_property": ["r²SCAN+rVV10 single point, 6 runs (30 atoms, spin-polarised): from 2.5 min (18 k-points) to 12 min (25 k-points) on 16 vCPUs (Intel Xeon), summing to 32 min.", "UppASD, classical Heisenberg Monte Carlo temperature scan with the model's ground state (2 spins and 6 couplings per cell, supercells of some thousands of spins): 23 s on 16 vCPUs (AMD EPYC).", "Together these used 8.6 vCPU-hours."]}}